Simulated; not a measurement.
{"formula": "C2H2O4Pb", "space_group": "P2_12_12_1", "property": "electric field gradients and quadrupole couplings", "method": {"name": "r²SCAN+rVV10", "program": "dft", "known_error": "In our tests on 74 crystals, 83 quadrupole couplings of various elements lay typically 10% from the measured ones, and within 25% four times in five, though small ones can be far off."}, "notes": ["The gradients are for atoms at rest. Vzz is the tensor's principal value of largest size. A coupling is the size of eQVzz/h, for the isotope's tabulated quadrupole moment Q (Stone, IAEA, INDC(NDS)-0833, 2021). A site's number counts its element's sites in the structure's order.", "Spin–orbit coupling is left out, which can move the gradients at and beside Pb. In our tests it moved some heavy elements' by next to nothing, and Bi's in Bi₂Se₃ by over half.", "We haven't compared a gradient at Pb with measurement, so the known error doesn't cover it.", "Our tests had no ²H. Where water or a CH₃, NH₃ or NH₄ group turns, a measured coupling is an average, and can be far smaller.", "The remaining notes are on the crystal's structure and ground state.", "The gap in r²SCAN+rVV10 is typically 20 to 30% too narrow, by our tests.", "With spin–orbit coupling a gap in r²SCAN+rVV10 is usually too narrow, so it needn't be nearer the real one than the gap without."], "caution": "Some of these results are doubtful; see the notes after them.", "values": {"sites": {"Pb": {"Vzz_1e21_V_per_m2": -4.5, "asymmetry": 0.91}, "H1": {"Vzz_1e21_V_per_m2": 2.47, "asymmetry": 0.03, "isotope": "2H", "quadrupole_coupling_size_MHz": 0.17, "highest_NQR_line_MHz": 0.129}, "H2": {"Vzz_1e21_V_per_m2": 2.46, "asymmetry": 0.04, "isotope": "2H", "quadrupole_coupling_size_MHz": 0.17, "highest_NQR_line_MHz": 0.129}, "C1": {"Vzz_1e21_V_per_m2": 4.42, "asymmetry": 0.57}, "C2": {"Vzz_1e21_V_per_m2": 4.15, "asymmetry": 0.48}, "O1": {"Vzz_1e21_V_per_m2": -11.6, "asymmetry": 0.48, "Vzz_axis": "at 88° to its shortest bond (to C)", "isotope": "17O", "quadrupole_coupling_size_MHz": 7.19, "highest_NQR_line_MHz": 2.07}, "O2": {"Vzz_1e21_V_per_m2": -11.2, "asymmetry": 0.58, "Vzz_axis": "at 90° to its shortest bond (to C)", "isotope": "17O", "quadrupole_coupling_size_MHz": 6.91, "highest_NQR_line_MHz": 1.96}, "O3": {"Vzz_1e21_V_per_m2": -11.6, "asymmetry": 0.58, "Vzz_axis": "at 87° to its shortest bond (to C)", "isotope": "17O", "quadrupole_coupling_size_MHz": 7.18, "highest_NQR_line_MHz": 2.04}, "O4": {"Vzz_1e21_V_per_m2": -11.3, "asymmetry": 0.58, "Vzz_axis": "at 89° to its shortest bond (to C)", "isotope": "17O", "quadrupole_coupling_size_MHz": 7.01, "highest_NQR_line_MHz": 1.99}}}, "structure": {"cell": {"a": 6.413, "b": 7.418, "c": 8.629}, "sites": [["Pb", "4a", 0.07, 0.2355, 0.3336], ["H", "4a", -0.0238, 0.0161, 0.7852], ["H", "4a", 0.2479, 0.8092, 0.4866], ["C", "4a", 0.0687, 0.1009, 0.7065], ["C", "4a", 0.2528, 0.6603, 0.4879], ["O", "4a", 0.019, 0.7325, 0.8578], ["O", "4a", 0.1494, 0.579, 0.3864], ["O", "4a", 0.1397, 0.4137, 0.0924], ["O", "4a", 0.243, 0.944, 0.1859]], "relaxed_in": "r²SCAN+rVV10", "starting_structure": "a measured one from the Crystallography Open Database"}, "ground_state": {"method": "r²SCAN+rVV10", "program": "dft", "energy_above_hull_meV_per_atom": 133, "magnetic_order": "none"}, "notes_on_the_results": {"notes": ["By Löwdin's projections, O1's p orbital along the axis of Vzz holds 1.79 electrons, and the two across it 1.51 each on average; O3's p orbital along the axis of Vzz holds 1.79 electrons, and the two across it 1.51 each on average; O4's p orbital along the axis of Vzz holds 1.79 electrons, and the two across it 1.51 each on average. These counts move charge from anions to cations, so they compare only between sites with like neighbours, and to about 0.03 electron. In our tests such counts followed large changes of a gradient, but not always those of about 10%.", "Where the asymmetry is near 1, Vzz's sign and axis say little."]}, "run_times": {"this_property": ["r²SCAN+rVV10 single point with electric field gradients (36 atoms, 96 k-points): 18 s on 16 vCPUs (AMD EPYC).", "r²SCAN+rVV10 single point (36 atoms, 96 k-points): 27 s on 16 vCPUs (AMD EPYC).", "Together these used 12 vCPU-minutes."]}}